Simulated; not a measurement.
{"formula": "RhPd3Pt4", "space_group": "I4/mmm", "property": "electric field gradients and quadrupole couplings", "method": {"name": "r²SCAN", "program": "our DFT code", "known_error": "These runs use our DFT code's usual PAW data, as the ground state did."}, "notes": ["The gradients are for atoms at rest. Vzz is the tensor's principal value of largest size. A coupling is the size of eQVzz/h, for the isotope's tabulated quadrupole moment Q (Stone, IAEA, INDC(NDS)-0833, 2021). A site's number counts its element's sites in the structure's order.", "Spin–orbit coupling is left out, which can move the gradients at and beside Pt. In our tests it moved some heavy elements' by next to nothing, and Bi's in Bi₂Se₃ by over half.", "We haven't compared a gradient at Pt with measurement, so the known error doesn't cover it.", "The gradients are those of the magnetic state, whose order, uneven filling of the orbitals or slight distortion can give a site a gradient or an asymmetry that the structure's symmetry forbids. Where it makes a site's atoms differ, the largest is given. An NQR line leaves out the hyperfine field of that order, which would split it.", "The remaining notes are on the crystal's structure and ground state.", "The magnetic orders were compared without spin–orbit coupling, which is strong on Rh, and can change which is lowest.", "r²SCAN can give a metal moments that are too large, or that the real one lacks, and can choose the wrong order."], "caution": "Some of these results are doubtful; see the notes after them.", "values": {"sites": {"Rh": {"Vzz_1e21_V_per_m2": null}, "Pd1": {"Vzz_1e21_V_per_m2": -0.34, "asymmetry": 0.0, "isotope": "105Pd", "quadrupole_coupling_size_MHz": 5.43, "highest_NQR_line_MHz": 1.63}, "Pd2": {"Vzz_1e21_V_per_m2": 0.69, "asymmetry": 0.0, "isotope": "105Pd", "quadrupole_coupling_size_MHz": 11.0, "highest_NQR_line_MHz": 3.29}, "Pt": {"Vzz_1e21_V_per_m2": -0.64, "asymmetry": 0.75, "Vzz_axis": "at right angles to c"}}}, "structure": {"cell": {"a": 3.901, "c": 15.739}, "sites": [["Rh", "2a", 0, 0, 0], ["Pd", "2b", 0, 0, 0.5], ["Pd", "4e", 0, 0, 0.2498], ["Pt", "8g", 0, 0.5, 0.123]], "relaxed_in": "r²SCAN", "starting_structure": "a calculated one from the Alexandria database"}, "ground_state": {"method": "r²SCAN", "program": "our DFT code", "energy_above_hull_meV_per_atom": 15, "magnetic_order": "ferromagnetic"}, "notes_on_the_results": {"notes": ["In 10²¹ V/m², Vzz comes out as +0.06 (asymmetry 0.00) at Rh. That isn't given as a value, since it changes much with the k-points.", "At Pt, a coarser mesh of k-points changes the gradient by 10%.", "By Löwdin's projections in our DFT code, Pt's d orbitals hold 8.94 electrons, and dxy + dx²−y² − (dxz + dyz)/2 − dz² is +0.01, with z along the axis of Vzz. These counts move charge from anions to cations, so they compare only between sites with like neighbours, and to about 0.03 electron. A positive imbalance makes Vzz more positive, but uneven p orbitals, which aren't counted, often outweigh it.", "The gradient at Pd1, Pd2 and Pt is what is left of large parts that cancel. In our repeats of gradients over 0.3 × 10²¹ V/m² that passed our other checks, our DFT code's and VASP's sizes differed by over a quarter at 3 of 36 sites of Pd.", "At Pd1 and Pd2, a coarser mesh of k-points may change the gradient by up to a quarter, or by 0.04 × 10²¹ V/m² where it is small.", "The remaining notes are on the crystal's structure and ground state.", "Spin–orbit coupling takes the ground state's largest spin moment from 0.76 to 0.39 μB."]}, "run_times": {"this_property": ["Our DFT code, r²SCAN single point with electric field gradients (8 atoms, 3,456 k-points, spin-polarised): 2.1 min on 16 vCPUs (Intel Xeon).", "Our DFT code, r²SCAN single point with electric field gradients on a coarser k-mesh as a check (8 atoms, 1,600 k-points, spin-polarised): 1.8 min on 4 vCPUs (Intel Xeon).", "Our DFT code, r²SCAN single point (8 atoms, 784 k-points, spin-polarised): 94 s on 4 vCPUs (AMD EPYC).", "Together these used 47 vCPU-minutes."]}}